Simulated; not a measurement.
{"formula": "Sr3Cu3(PO4)4", "space_group": "P2_1/c", "property": "band gap", "method": {"name": "HSE06, without phonons or spin–orbit coupling", "program": "dft", "known_error": "In our tests on nine magnetic oxides of copper, HSE06's gap was always wider than the measured one, by 1.4 eV on average."}, "notes": ["The least direct gap is taken within one spin.", "Excitations within a partly filled d shell can absorb light far below this gap.", "Coordinates of k are in the reciprocal axes of the conventional cell.", "The remaining notes are on the crystal's structure and ground state.", "r²SCAN can choose the wrong magnetic order, or give one to a crystal that really has none."], "caution": "The crystal's structure or ground state is in some doubt; see the notes after the results.", "values": {"band_gap_eV": 3.8, "gap_type": "between opposite spins", "valence_top_at": "zone-boundary point k = (0, 0.5, 0.5)", "conduction_bottom_at": "zone-boundary point k = (0.5, 0.5, −0.5)", "least_direct_gap_eV": 3.95, "least_direct_gap_at": "zone-boundary point k = (0, 0.5, 0)", "sizes_of_the_largest_moments_within_atomic_spheres_μB": {"Cu": 0.78}}, "structure": {"cell": {"a": 9.23, "b": 4.936, "c": 17.338, "beta": 119.78}, "sites": [["Sr", "2a", 0, 0, 0], ["Sr", "4e", 0.3067, 0.034, 0.2638], ["Cu", "2d", 0.5, 0, 0.5], ["Cu", "4e", 0.2061, 0.5349, 0.3789], ["P", "4e", 0.0333, 0.5234, 0.1637], ["P", "4e", 0.4387, 0.5115, 0.5871], ["O", "4e", 0.0213, 0.6698, 0.6439], ["O", "4e", 0.0935, 0.1322, 0.6094], ["O", "4e", 0.1364, 0.5752, 0.85], ["O", "4e", 0.1749, 0.0165, 0.7625], ["O", "4e", 0.2697, 0.5674, 0.5036], ["O", "4e", 0.4256, 0.1904, 0.9191], ["O", "4e", 0.4358, 0.5888, 0.6709], ["O", "4e", 0.4928, 0.212, 0.5922]], "relaxed_in": "r²SCAN", "starting_structure": "a calculated one from the Materials Project"}, "ground_state": {"method": "r²SCAN", "program": "dft", "energy_above_hull_meV_per_atom": 6, "band_gap_eV": 1.35, "magnetic_order": "ferrimagnetic", "kind_of_order_is_decided_in_this_method": false}, "notes_on_the_results": {"notes": ["The valence top is in the minority spin, and the conduction bottom in the other.", "The remaining notes are on the crystal's structure and ground state.", "The magnetic order is undecided, since the lowest states are too close to rank with confidence."]}, "run_times": {"this_property": ["HSE06 single point with band energies (52 atoms, 18 k-points, bands at 7 k-points, spin-polarised): 3.1 min on 32 vCPUs (AMD EPYC)."]}}